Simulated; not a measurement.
{"formula": "La2MgAu3Zn4", "space_group": "P-4m2", "property": "Mössbauer parameters", "of": {"nucleus": "197Au"}, "method": {"name": "r²SCAN", "program": "dft", "known_error": "Those of linear gold(I) were 11 to 38% too small, and those of square-planar gold(III) up to 1.9 mm/s off, most of all where the measured one is near zero."}, "notes": ["Spin–orbit coupling is left out, which can move the gradients at and beside Au. In our tests it moved some heavy elements' by next to nothing, and Bi's in Bi₂Se₃ by over half.", "The line was fitted to shifts from −1.47 to +2.45 mm/s, so one outside that range may be further off."], "structure": {"cell": {"a": 4.221, "c": 11.734}, "sites": [["La", "2g", 0, 0.5, 0.2598], ["Mg", "1a", 0, 0, 0], ["Au", "1b", 0.5, 0.5, 0], ["Au", "2g", 0, 0.5, 0.6354], ["Zn", "1c", 0.5, 0.5, 0.5], ["Zn", "1d", 0, 0, 0.5], ["Zn", "2g", 0, 0.5, 0.8575]], "relaxed_in": "r²SCAN", "starting_structure": "a calculated one from the Alexandria database"}, "values": {"sites": {"Au1": {"isomer_shift_mm_per_s": null, "quadrupole_splitting_mm_per_s": -1.84, "Vzz_1e21_V_per_m2": -17.3, "asymmetry": 0, "Vzz_axis": "along c"}, "Au2": {"isomer_shift_mm_per_s": null, "quadrupole_splitting_mm_per_s": -1.07, "Vzz_1e21_V_per_m2": -10.0, "asymmetry": 0.09, "Vzz_axis": "along c (towards a neighbouring Zn)"}}}, "ground_state": {"method": "r²SCAN", "program": "dft", "energy_above_hull_meV_per_atom": 45, "magnetic_order": "none"}, "notes_on_the_results": {"notes": ["The parameters are for atoms at rest. Velocities are for the γ ray of 77.3 keV. The splitting has the sign of eQVzz, for the ground level's tabulated quadrupole moment Q of +547 mb (Stone, IAEA, INDC(NDS)-0833, 2021). A site's number counts its element's sites in the structure's order.", "At Au1 the isomer shift comes out as +3.96 mm/s.", "At Au2 the isomer shift comes out as +5.50 mm/s.", "By Löwdin's projections in the DFT code, Au1's d orbitals hold 9.76 electrons, and dxy + dx²−y² − (dxz + dyz)/2 − dz² is +0.02, with z along the axis of Vzz; Au2's d orbitals hold 9.67 electrons, and dxy + dx²−y² − (dxz + dyz)/2 − dz² is −0.02, with z along the axis of Vzz. These counts move charge from anions to cations, so they compare only between sites with like neighbours, and to about 0.03 electron. A positive imbalance makes Vzz more positive, but uneven p orbitals, which aren't counted, often outweigh it.", "The isomer shift is against a source in Pt, from the density at the nucleus by a straight line that is fitted to the measured shifts of 12 sites. It misses those by nearly a fifth of their range, so the shift isn't given as a value."]}, "run_times": {"this_property": ["r²SCAN single point with electric field gradients (10 atoms, 1,960 k-points): 3.2 min on 4 vCPUs (Intel Xeon).", "r²SCAN single point with electric field gradients on a coarser k-mesh as a check (10 atoms, 968 k-points): 39 s on 4 vCPUs (Intel Xeon).", "r²SCAN single point (10 atoms, 432 k-points): 53 s on 4 vCPUs (AMD EPYC).", "Together these used 19 vCPU-minutes."]}}